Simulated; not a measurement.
{"formula": "Y2Pt2In", "space_group": "P4/mbm", "property": "surface energy and work function", "of": {"face": "(1 1 0)", "terminations": ["2 In, with Y at 0.87 Å beneath it as cut", "Y, with Pt at 0.44 Å beneath it as cut"]}, "method": {"name": "r²SCAN on a slab", "program": "dft", "known_error": "In our r²SCAN tests, work functions were 0.2 eV too low on average and up to 0.7 (37 faces of 16 crystals), and five elements' mean surface energies within 21% of measurement; compounds' are untested."}, "notes": ["The surface stress is rough: in our test on one face of a metal, it went from 0.8 to 1.9 N/m with the mesh and the thickness.", "The cut breaks 19.9 Y–In (3.41 Å), 10.0 Pt–In (3.03 Å) and 10.0 Y–Pt (2.85 Å) bonds per nm², for the two new faces together.", "The slab's two sides differ, so its energy and stress are their means, and any pair of numbers is in the order of the terminations.", "The slab is bare and stoichiometric. A learned potential (PET-OMat) chose its cut and starting positions, from which r²SCAN relaxed it, with its middle held. A reconstruction may have been missed, and no other thickness was tried.", "The values leave out spin–orbit coupling."], "caution": "The crystal's structure or ground state is in some doubt; see the notes after the results.", "values": {"mean_surface_energy_J_per_m2": 1.37, "work_function_eV": [4.17, 3.18], "mean_tensile_surface_stress_averaged_over_directions_N_per_m": 1.0, "outer_atoms_move_out_from_slab_middle_A": [{"In": -0.18}, {"Y": -0.26}]}, "structure": {"cell": {"a": 7.738, "c": 3.671}, "sites": [["Y", "4g", 0.1705, 0.6705, 0], ["Pt", "4h", 0.37, 0.87, 0.5], ["In", "2b", 0, 0, 0.5]], "relaxed_in": "r²SCAN", "starting_structure": "a calculated one from the Materials Cloud three-dimensional crystals database, as copied in the data set Massive Atomic Diversity", "slab": {"atoms": 30, "thickness_A": 16.4, "surface_cell": {"a": 3.67, "b": 10.94, "gamma": 90.0}}}, "ground_state": {"method": "r²SCAN", "program": "dft", "energy_above_hull_meV_per_atom": 30, "magnetic_order": "none"}, "notes_on_the_results": {"notes": ["Another cut of this face gives 1.35 J/m².", "The remaining notes are on the crystal's structure and ground state.", "Learned potentials relaxed some other structures of this formula and put them higher, and DFT didn't calculate them, so one may still be lower."]}, "run_times": {"this_property": ["The learned potential PET-OMat, first guess at the structure, which DFT may not use (10 atoms): 7 s on 4 vCPUs (Intel Xeon).", "The learned potential PET-OMat, screening and relaxations of candidate slabs, 3 runs (at most 112 atoms): from 43 s (1 face) to 2.5 min (10 faces) on 16 vCPUs (AMD EPYC), summing to 4.1 min.", "r²SCAN relaxation in a fixed cell, 5 runs (cell with vacuum): from 43 s (20 atoms, 50 k-points, 5 steps) to 91 s (40 atoms, 20 k-points, 6 steps) on 16 vCPUs (AMD EPYC), summing to 5.7 min.", "r²SCAN single point, 9 runs: from 14 s (10 atoms, 945 k-points) to 60 s (40 atoms, 42 k-points, cell with vacuum) on 16 vCPUs (AMD EPYC), summing to 5.5 min.", "Together these used 4.1 vCPU-hours.", "These runs were for 5 cuts of its faces together."]}}